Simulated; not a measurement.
{"formula": "InAs", "space_group": "F-43m", "property": "a dopant's or impurity's charge states, levels and formation energy", "of": {"defect": "interstitial H"}, "series": ["Guests between the atoms in InAs (F-43m)", "H between the atoms in different crystals"], "results": {"r²SCAN+rVV10": {"method": {"name": "r²SCAN+rVV10 supercell at one k-point, searched from several starting structures in PBEsol, corrected for its size, and set against HSE06's band edges, with the energies of the states that are stable or nearly so from a larger supercell of 128 atoms at four k-points", "program": "VASP 6.6.1 for the supercells and the alignment of the band edges, and our DFT code for the host's permittivities, gap in HSE06 and competing phases, with our own scripts for the search, the relaxations and the size correction", "known_error": "As it's run here, 10 levels of interstitial hydrogen were 0.07 eV from measured ones on average, or 25% of their mean depth, and mostly too deep. For impurities of all sorts it missed our pass mark in Ge, since it lacked over a fifth of the levels and it often mistook the change from one guest to another: 29 levels were 24% of the gap off on average, and mostly too high. The tests of the method as it's run here weren't blind: the calculation, and our rules for which values count, were refined after results on those cases had been seen, though nothing was fitted to them. With earlier builds and no larger supercell, a blind test passed our mark on hydrogen in eight semiconductors, whose depths were 0.07 eV from measured ones on average (17% of the mean depth). Formation energies were checked only for 8 interstitial 3d metals in Si, and were 0.43 eV (16%) from measured ones on average, and mostly too low.", "formation_energies": "They are VASP's, all lowered by 0.01 eV, which is our DFT code's difference from it on single points at a charge of +1, each with its own elements. That is because VASP's PAW files here are lighter."}, "values": {"host_band_gap_in_HSE06_eV": 0.43, "stable_charges": [1, 0], "transition_levels": [{"charges": "+1/0", "rests_on": "a hydrogen-like model with r²SCAN's band mass", "above_valence_band_eV": 0.42, "below_conduction_band_eV": 0.0, "kind": "shallow donor"}], "formation_energy_with_fermi_level_at_valence_band_top_eV": {"+1": 1.21, "0": 1.63}, "formation_energy_with_fermi_level_in_mid_gap_eV": 1.42, "growth_for_these_energies": {"favours_the_defect": "most", "chemical_potentials_from_elements_at_0_K_eV": {"H": -0.71}, "in_equilibrium_with": ["H₂ gas at 1000 K and 1 bar"]}}, "bader_charges": {"method": "Bader's partition of r²SCAN+rVV10's density in our DFT code, on VASP's structures and spins, in units of e. They are usually much smaller than formal charges.", "by_the_cell's_charge": {"+1": {"guest": -0.32, "nearest_neighbours": [{"element": "As", "count": 1, "mean_charge": -0.31, "in_the_perfect_crystal": -0.84}]}}}, "second_code": {"method": "Our DFT code repeated the stable states in r²SCAN+rVV10 as single points on VASP's structures and spins, with its own PAW files and its own energies of the elements. It then searched each for a lower electronic state, with the spin free and the atoms held. The structures, the band edges, any change in a larger supercell and any hydrogen-like estimate are taken from the first calculation, so those aren't checked.", "formation_energy_from_the_elements_in_mid_gap": {"VASP_eV": 0.72, "dft_eV": 0.71, "difference_as_percent": -1.5}, "search_by_charge": {"+1": "It found no state more than 0.05 eV lower."}}}, "HSE06": {"method": {"name": "HSE06 supercell at one k-point, with the atoms relaxed from where r²SCAN+rVV10 left them after a search in PBEsol, and corrected for its size, with r²SCAN+rVV10's changes of energy in a larger supercell of 128 atoms at four k-points", "program": "Our DFT code, after the semilocal runs in VASP 6.6.1, with our own scripts for the search, the relaxations and the size correction", "known_error": "As it's run here, 10 levels of interstitial hydrogen were 0.06 eV from measured ones on average, or 23% of their mean depth. For impurities of all sorts it missed our pass mark in Ge, since it lacked over a fifth of the levels and it often mistook the change from one guest to another: 30 levels were 24% of the gap off on average, and mostly too high. The tests of the method as it's run here weren't blind: the calculation, and our rules for which values count, were refined after results on those cases had been seen, though nothing was fitted to them. With an earlier build of VASP, no larger supercell and the atoms held, a blind test passed our mark on hydrogen in eight semiconductors, whose depths were 0.09 eV from measured ones on average (20% of the mean depth)."}, "values": {"host_band_gap_eV": 0.43, "stable_charges": [1, 0], "transition_levels": [{"charges": "+1/0", "rests_on": "a hydrogen-like model with r²SCAN's band mass", "above_valence_band_eV": 0.43, "below_conduction_band_eV": 0.0, "kind": "shallow donor"}]}}, "DD-RSH-CAM": {"method": {"name": "DD-RSH-CAM supercell at one k-point, with the atoms relaxed from where r²SCAN+rVV10 left them after a search in PBEsol, and corrected for its size, with r²SCAN+rVV10's changes of energy in a larger supercell of 128 atoms at four k-points", "program": "Our DFT code, after the semilocal runs in VASP 6.6.1, with our own scripts for the search, the relaxations and the size correction", "known_error": "As it's run here, 10 levels of interstitial hydrogen were 0.18 eV from measured ones on average, or 67% of their mean depth, and mostly too deep. We count that as a miss. For impurities of all sorts it missed our pass mark in Ge, since it lacked over a fifth of the levels and it often mistook the change from one guest to another: 30 levels were 23% of the gap off on average, and mostly too high. The tests of the method as it's run here weren't blind: the calculation, and our rules for which values count, were refined after results on those cases had been seen, though nothing was fitted to them. With an earlier build of VASP, no larger supercell and the atoms held, a blind test passed our mark on hydrogen in eight semiconductors, whose depths were 0.13 eV from measured ones on average (29% of the mean depth)."}, "values": {"host_band_gap_eV": 0.53, "stable_charges": [1, 0], "transition_levels": [{"charges": "+1/0", "rests_on": "a hydrogen-like model with r²SCAN's band mass", "above_valence_band_eV": 0.53, "below_conduction_band_eV": 0.0, "kind": "shallow donor"}]}}}, "agreement": "The functionals r²SCAN+rVV10, HSE06 and DD-RSH-CAM agree that this defect can turn positive (a donor level), and that it is stable at a charge of +1 and 0. A level counts here however deep it is, and needn't dope the crystal. The one level that can be compared is (+1/0): r²SCAN+rVV10, HSE06 and DD-RSH-CAM make it shallow by the same hydrogen-like model, and differ by 2% of the gap. These results aren't independent: the hybrids start from r²SCAN+rVV10's structures and spins, or from each other's, and try no other charge, and r²SCAN+rVV10 takes HSE06's band edges.", "formation_energy_from_the_elements_in_mid_gap": {"about": "The guest comes from its element at 0 K, and any atom that it replaces returns to its own, so no compound limits their chemical potentials. The Fermi level is in the middle of HSE06's gap, and each method has its own lowest charge there. The elements have r²SCAN's structures and magnetic orders in each method, but for weak moments and moves worth under 0.05 eV, and any change that r²SCAN found in a larger supercell is added in each. Unless it's noted otherwise, the r²SCAN and rev-vdW-DF2 values are VASP's, shifted by our DFT code's difference from it on single points in r²SCAN. The HSE06 value comes from the same code and supercells as its levels, with no dispersion forces. The rev-vdW-DF2 value comes from single points in VASP on r²SCAN's structures and spins, at each charge within 0.5 eV of the lowest in r²SCAN. HSE06's and rev-vdW-DF2's formation energies haven't been checked against measurements.", "r²SCAN+rVV10": {"program": "VASP, shifted towards our DFT code", "charge": 1, "energy_eV": 0.71}, "HSE06": {"program": "our DFT code", "charge": 1, "energy_eV": 0.71, "by_charge_with_fermi_level_at_valence_band_top_eV": {"+1": 0.49}}, "rev-vdW-DF2": {"program": "VASP, shifted towards our DFT code", "charge": 1, "energy_eV": 0.76}, "agreement": {"on_the_sign": "they agree", "spread_eV": 0.05, "spread_as_percent_of_the_mean_size": 7}}, "explaining_quantities": {"about": "These are for the first supercell, and the charges that came out stable, except those whose energy is only an estimate. Each functional relaxes from the last one's structure, and stops once it's predicted to gain under 8 meV more (16 in r²SCAN, after its first step), so distances may be a few hundredths of an Å off its own minimum, or still the last one's. One k-point can split bonds that should be equal, by as much as 6% for a soft centre in a narrow gap, and so a splitting of that size doesn't show a real distortion. A guest's move off its site may be false too. Orbitals are Kohn–Sham ones at the supercell's one k-point, which misses the band edges, and count from that functional's own valence-band top with no correction for the cell's charge, so they aren't transition levels. The nearest atoms needn't all be bonded.", "host_band_edges_on_r²SCAN+rVV10's_structure_with_the_mean_potentials_aligned": {"r²SCAN+rVV10": {"valence_band_top_eV": 0.0, "conduction_band_bottom_eV": 0.13}, "HSE06": {"valence_band_top_eV": -0.16, "conduction_band_bottom_eV": 0.26}}, "host_static_permittivity_in_HSE06_principal_values": [14.7, 14.7, 14.7], "r²SCAN+rVV10": {"moments_and_shares": "within VASP's atomic spheres", "by_charge": {"+1": {"nearest_atoms_Å": {"As": [1.53], "In": [2.08, 3.26, 3.29]}, "largest_move_of_a_host_atom_Å": 0.58, "the_cell's_moment_μB": 0, "highest_filled_orbital": {"eV": -0.17, "percent_on_the_guest": 0}, "lowest_empty_orbital": {"eV": 1.48, "percent_on_the_guest": 1}}}}, "HSE06": {"moments_and_shares": "Hirshfeld's and Voronoi's, in our DFT code", "by_charge": {"+1": {"nearest_atoms_Å": {"As": [1.5], "In": [2.12, 3.24, 3.27]}, "largest_move_of_a_host_atom_Å": 0.59, "the_cell's_moment_μB": 0, "highest_filled_orbital": {"eV": -0.24, "percent_on_the_guest": 0}, "lowest_empty_orbital": {"eV": 1.89, "percent_on_the_guest": 2}}}}, "DD-RSH-CAM": {"moments_and_shares": "Hirshfeld's and Voronoi's, in our DFT code", "by_charge": {"+1": {"nearest_atoms_Å": {"As": [1.5], "In": [2.11, 3.24, 3.27]}, "largest_move_of_a_host_atom_Å": 0.58, "the_cell's_moment_μB": 0, "highest_filled_orbital": {"eV": -0.22, "percent_on_the_guest": 0}, "lowest_empty_orbital": {"eV": 1.97, "percent_on_the_guest": 7}}}}}, "structure": {"host": {"relaxed_in": "r²SCAN+rVV10", "relaxed_by": "our DFT code", "cell": {"a": 6.082}, "sites": [["In", "4a", 0, 0, 0], ["As", "4c", 0.25, 0.25, 0.25]], "starting_structure": "a measured one from the Crystallography Open Database"}, "defect_in_r²SCAN+rVV10": {"supercell_vectors_Å": [[9.123, 0.0, -9.123], [0.0, 9.123, -9.123], [9.123, 9.123, 0.0]], "the_16_nearest_atoms_from_the_guest_by_charge_Å": {"+1": [["As", 0.77, -0.92, -0.95], ["In", -1.31, 1.19, 1.09], ["In", 2.14, -2.31, 0.83], ["In", 2.13, 0.88, -2.34], ["In", -1.08, -2.26, -2.31], ["As", 0.59, 2.4, 2.35], ["As", -2.54, -0.73, 2.31], ["As", -2.56, 2.38, -0.82], ["As", 3.58, -0.7, 2.3], ["As", 3.57, 2.35, -0.73], ["In", 2.06, 0.79, 3.84], ["As", 0.52, -3.75, 2.3], ["In", 2.06, 3.9, 0.75], ["As", 0.52, 2.34, -3.8], ["In", -0.96, -2.21, 3.83], ["As", -2.54, -3.75, -0.73]]}}}, "notes": {"on all the methods": ["Charges from +1 to −1 were calculated, in a supercell of 54 atoms whose images lie 12.9 Å apart. There, at one mean-value k-point, away from Γ, VASP relaxed 20 defect structures with PBEsol, and then, with r²SCAN+rVV10, the best at each charge that the defect held. A relaxation stops, often at its first step in the second functional, once it is predicted to gain under 4 meV more in the first or 8 meV in the second (16 after its first step), and that gain is counted. One that runs out of steps may have up to 50 meV left. The size correction (after Kumagai and Oba) uses a static permittivity of 14.7, from our DFT code's perturbation theory with HSE06. Of the structures in PBEsol, 4 began from random places, at a charge of +1. Where PBEsol left other forms near the best there, the lowest few were relaxed in r²SCAN+rVV10 too. Last, four in PBEsol began from the best structure of a nearby charge. That stage found no clearly lower state that is counted. Since the first supercell's size can decide between close structures, one more of them, at a charge of +1, was relaxed in r²SCAN+rVV10 in a larger one too. No clearly lower state came of that.", "With so narrow a gap in r²SCAN the bands are far from parabolic, so the band mass is rough, and so is a shallow level's depth.", "Only the nearest neighbours are listed, so longer bonds may be left out.", "Every value leaves out spin–orbit coupling, which in r²SCAN+rVV10 narrows the host's gap by 0.11 eV (80%).", "The host was relaxed with its symmetry kept. On a coarser k-mesh that both codes took, VASP's gap with the supercell's PAW files differs from our DFT code's in HSE06 by −0.006 eV (−1.5%), and in DD-RSH-CAM by −0.042 eV (−7.8%). The conduction-band bottom is set by our DFT code's gap, so depths below it from VASP's cells would change by as much against VASP's own.", "DD-RSH-CAM's share of exact exchange comes from the electronic permittivity in HSE06, since r²SCAN nearly closes the gap, and wasn't made self-consistent. Fitted to the screening in the random-phase approximation on r²SCAN's bands, its inverse range is 1.17 Å⁻¹.", "Spin–orbit coupling closes the host's gap in r²SCAN, or nearly does, and may invert its bands, so that gap's change may understate how far the edges move.", "The search can still miss a lower structure. In 91 settled defects of a random sample, twelve further random starting structures at each charge that they held lowered the least energy at some Fermi level by over 0.1 eV in 11, in r²SCAN's first supercell. The median of those falls was 0.4 eV (17% of the gap), and the largest 1.9 eV. Counting unstable charges too, 27 of 424 states fell by over 0.1 eV. This record's values include no such further random structures.", "To scale any error here, 0.1 eV is 23% of this crystal's gap in HSE06. The tests and other runs of ours that the methods' notes cite mostly used earlier builds of the programs."], "on r²SCAN+rVV10": ["Aligned by the mean electrostatic potential, HSE06's valence-band top lies 0.16 eV below r²SCAN+rVV10's, and its conduction-band bottom 0.14 eV above r²SCAN+rVV10's, whose gap is 0.13 eV with the supercell's settings. Unless it is said below, a deep level stays put while those edges move, so its depth changes by that edge's shift.", "With r²SCAN+rVV10, VASP also relaxed the states that are stable or nearly so in a larger supercell, of 128 atoms whose images lie 17.2 Å apart, and corrected them likewise. That changed their energies by +0.06 eV at +1. In that cell they and the perfect crystal were last relaxed with four k-points in place of one, which by itself changed their energies by up to 0.03 eV. The results include those changes, while the structures are the first cell's. Any other charge takes the change of the nearest one that was repeated. Counting from the valence-band top, the first cell alone gave (+1/0) shallow, under 0.01 eV from the conduction-band bottom by a hydrogen-like model.", "The level (+1/0) is shallow: no deeper state of its electron was found by a search that began in PBEsol, and a hydrogen-like model with a calculated band mass of 0.046 free-electron masses binds it by under 0.01 eV.", "At a charge of +1, it has 1 As at 1.53 Å.", "With the Fermi level at the valence-band top, the formation energy is 2.96 eV at a charge of −1. By these runs that charge is never stable, and in a larger cell the defect may not keep it.", "H₂ is taken as no richer than at 1000 K and 1 bar, and all else is at 0 K.", "The chemical potentials rest on energies at 0 K in r²SCAN+rVV10, by our DFT code, of the elements, the host and any competing phases, each relaxed within its symmetry and searched for lower magnetic states in small cells. Those phases were picked from lists of known and predicted crystals by earlier calculations and learned potentials' estimates, so one may have been missed. Unmeasured cells that seem to be only the host with a little of the guest weren't counted."], "on HSE06": ["Our DFT code then relaxed the perfect cell and three of the defect's structures in HSE06, on the same lattice but without dispersion forces. The perfect cell's atoms hardly moved. The valence-band top is the perfect cell's highest level, moved by HSE06's step from its k-point to the true top, and the gap of 0.4 eV is HSE06's by our DFT code.", "At each structure's end our DFT code searched for a lower electronic state, with the net spin free. The atoms were held in that search, so it can miss a state that is lower only once they have moved. For the states that count it found none more than 0.03 eV lower.", "With r²SCAN+rVV10, VASP also relaxed the states that are stable or nearly so in a larger supercell, of 128 atoms whose images lie 17.2 Å apart, and corrected them likewise. That changed their energies by +0.06 eV at +1. In that cell they and the perfect crystal were last relaxed with four k-points in place of one, which by itself changed their energies by up to 0.03 eV. HSE06 wasn't run in that cell, and its energies at those charges are given the same changes. Any other charge takes the change of the nearest one that was repeated.", "As the Fermi level rises through the gap, the defect's charge goes from +1 to 0. (+1/0) is shallow: no deeper state of its electron was found, and a hydrogen-like model with a calculated band mass of 0.046 free-electron masses binds it by under 0.01 eV. No negative state was found to be stable in the gap.", "Counting from the valence-band top, the study from r²SCAN+rVV10's energies, in the same gap, has (+1/0) shallow, under 0.01 eV from the conduction-band bottom by a hydrogen-like model.", "At a charge of +1, it has 1 As at 1.50 Å.", "The defect's own relaxation in HSE06 gained 0.00 eV at +1, 0.01 eV at 0 and 0.01 eV at −1.", "From H₂ gas at 1000 K and 1 bar, whatever else that would form, H⁺ costs 1.20 eV with the Fermi level at the valence-band top.", "A shallow level's depth isn't the hybrid's own, since the model takes the mass and permittivity that the study in r²SCAN used."], "on DD-RSH-CAM": ["Our DFT code then relaxed the perfect cell and three of the defect's structures in DD-RSH-CAM, on the same lattice but without dispersion forces. The perfect cell's atoms hardly moved. The valence-band top is the perfect cell's highest level, moved by DD-RSH-CAM's step from its k-point to the true top, and the gap of 0.5 eV is DD-RSH-CAM's by our DFT code. DD-RSH-CAM's share of exact exchange falls from 100% at short range to 8% at long range, which is the inverse of the crystal's electronic permittivity, and is half way between at 0.4 Å.", "At each structure's end our DFT code searched for a lower electronic state, with the net spin free. The atoms were held in that search, so it can miss a state that is lower only once they have moved. For the states that count it found none more than 0.03 eV lower.", "With r²SCAN+rVV10, VASP also relaxed the states that are stable or nearly so in a larger supercell, of 128 atoms whose images lie 17.2 Å apart, and corrected them likewise. That changed their energies by +0.06 eV at +1. In that cell they and the perfect crystal were last relaxed with four k-points in place of one, which by itself changed their energies by up to 0.03 eV. DD-RSH-CAM wasn't run in that cell, and its energies at those charges are given the same changes. Any other charge takes the change of the nearest one that was repeated.", "As the Fermi level rises through the gap, the defect's charge goes from +1 to 0. (+1/0) is shallow: no deeper state of its electron was found, and a hydrogen-like model with a calculated band mass of 0.046 free-electron masses binds it by under 0.01 eV. No negative state was found to be stable in the gap (though the crossing (+1/−1) lies only 0.44 eV inside the conduction band).", "Counting from the valence-band top, the study from r²SCAN+rVV10's energies, in HSE06's gap of 0.4 eV, has (+1/0) shallow, under 0.01 eV from the conduction-band bottom by a hydrogen-like model.", "At a charge of +1, it has 1 As at 1.50 Å.", "The defect's own relaxation in DD-RSH-CAM gained 0.00 eV at +1, 0.01 eV at 0 and 0.01 eV at −1.", "From H₂ gas at 1000 K and 1 bar, whatever else that would form, H⁺ costs 1.23 eV with the Fermi level at the valence-band top.", "A shallow level's depth isn't the hybrid's own, since the model takes the mass and permittivity that the study in r²SCAN used."]}, "run_times": ["HSE06 single point, with a search for lower states, in our DFT code (54 atoms): 482 s on 8 vCPUs (AMD EPYC).", "HSE06 relaxation, with a search for lower states, in our DFT code, 4 runs (54 to 55 atoms): 14 to 30 s each on one H200.", "HSE06 band edges of the host in our DFT code (2 atoms): 7 s on 16 vCPUs (AMD EPYC).", "DD-RSH-CAM single point, with a search for lower states, in our DFT code (54 atoms): 24 s on one H200.", "DD-RSH-CAM relaxation, with a search for lower states, in our DFT code, 4 runs (54 to 55 atoms): 15 to 56 s each on one H200.", "DD-RSH-CAM band edges of the host in our DFT code (2 atoms): 28 s on 16 vCPUs (Intel Xeon).", "HSE06 single point of a reference in our DFT code (2 atoms): 5 s on 8 vCPUs (AMD EPYC).", "DD-RSH-CAM single point of a reference in our DFT code (2 atoms): 23 s on 8 vCPUs (Intel Xeon).", "r²SCAN+rVV10 single point, with a search for lower states, in our DFT code, 2 runs (54 to 55 atoms): 57 to 179 s each on 8 vCPUs (AMD EPYC, Intel Xeon).", "r²SCAN+rVV10 single point of a reference in our DFT code (2 atoms): 4 s on 8 vCPUs (AMD EPYC)."]}